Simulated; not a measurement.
{"material": "A free film of anatase (I4₁/amd) TiO2 with (100) faces, 8 layers of cations thick, in a 2×1 cell, at its crystal's own lattice, with 2 × (NH3 taken up) on each face of the cell", "series": ["A free film of anatase (I4₁/amd) TiO2 with (100) faces, 8 layers of cations thick, in a 2×1 cell, at its crystal's own lattice, with both faces ended alike. What changes is the ending.", "A free film of anatase (I4₁/amd) TiO2 with (100) faces, 8 layers of cations thick, in a 2×1 cell, at its crystal's own lattice, with n × (NH3 taken up) on each face of the cell. What changes is the number n."], "method": "Plane-wave PAW DFT in VASP 6.6.1, with static nuclei and a 600 eV cutoff, on a neutral periodic film of Ti32O64H12N4 with 14 Å of vacuum and a dipole correction. It was cut from the crystal's r²SCAN+rVV10 structure (indexed on a cell of 3.775, 3.775 and 9.530 Å at 90.0°, 90.0° and 90.0°), with a face of 7.549 × 9.530 Å at 90.0°. Energies are on a 2×1 k-mesh that is shifted off Γ. Levels are on a 2×2 one with Γ, which can miss a band's edge, and so are HSE06's energies, as differences from r²SCAN+rVV10's. One-shot HSE06 is HSE06's energy and levels on r²SCAN+rVV10's orbitals, without self-consistency. There is no vibrational energy, substrate or electrode. The learned potential PET-MAD, with an electrostatic term of ours, relaxed 943 arrangements of a face on 1 cut of the crystal, with the inside held, and then 48 whole films. With its steps, r²SCAN+rVV10 relaxed 5 structures, and this is the lowest that keeps the phase. The others ended +0.00, +0.16, +0.17 and +0.21 eV from it. No larger cell was searched, and no other phase unless the film fell into it. Its cations were cut only as they can be in the face's smallest cell. Every atom was free, with no symmetry. The other functionals' values are single points on that structure and on its crystal's. By our own marks, a film keeps its phase if at most a twentieth of its middle layers' bonds break, as few are new, and as vectors they lie within 0.35 Å of the crystal's on average. A bond that moves by over 1.2 Å counts as broken.", "known_errors": ["r²SCAN+rVV10's adsorption energies of water, with no vibrations, against 10 heats measured on oxides' powders: 39% off on average (our mark is 25%), and 10 are too large in size; the changes between them are 59% off (mark 50%), and 26 of 33 go the right way. This missed our marks.", "r²SCAN+rVV10's adsorption energies of water and ammonia, with no vibrations, against 6 from thermal desorption off single faces of TiO2 and MgO: 24% off on average (our mark is 25%), and 5 are too large in size; the changes between them are 40% off (mark 50%), and 6 of 6 go the right way. This met our marks.", "r²SCAN+rVV10's surface energies with water, against 7 measured on powders: 62% off on average (our mark is 25%), and 0 are too large in size; the changes between them are 92% off (mark 50%), and 13 of 17 go the right way. This missed our marks.", "The crystals' ionisation energies in HSE06, one-shot or self-consistent, against 9 from photoemission on oxides and GaN: 7% off on average (our mark is 10%), and 3 are too large in size; the changes between them are 71% off (mark 50%), and 24 of 27 go the right way. This missed our marks.", "A search with twice the effort, from another seed, found a lower form, by over 0.02 J/m², in 3 of 34 films with an ending or moved ions that keep their phase. The largest gain was 0.09 J/m², or 8% of their mean surface energy.", "The records give the forms so found, but a film with no such start may have missed as much.", "With hydrogen on the faces, the levels depend on which of several nearly tied arrangements is lowest. In 33 of our first 94 watered films with several forms, those within 0.1 eV of each other differed by over 0.5 eV in the vacuum's step, and by up to 1.9 eV, or 30% of an ionisation energy.", "In PBEsol, Quantum ESPRESSO's energies for each area differ from VASP's by 1.1% on average, in 82 of our bare films.", "On average over the 83 of our bare TiO2 films that had both, one-shot HSE06 differs from self-consistent HSE06 by 1.2% in the energy for each area, -0.04 eV (-0.4%) in the ionisation energy and +0.40 eV (+10.1%) in the gap.", "All these functionals put the anatase, brookite and α-PbO₂-type crystals under rutile, but calorimetry has the first two 27 and 7 meV per cation over it (Ranade et al., 2002), so comparisons of TiO2's phases are biased against rutile."], "thickness_at_the_crystal's_density_nm": 1.51, "r²SCAN+rVV10_phase": "Of the 120 bonds that its middle has as cut, it has broken 0, and it has made 0 new. As vectors they lie 0.07 Å from the crystal's. The coordination there is 5.9. So it keeps its phase.", "energies": {"about": "The film's energy over that of its crystal and the gases, for the area of its two faces, so it's their mean. The cell takes up 4 NH3, as free molecules at 0 K.", "surface_energy_J_per_m2": {"r²SCAN+rVV10": 0.546, "r²SCAN": 0.416, "PBEsol": 0.342, "LDA": 0.437, "one-shot HSE06": 0.365, "spread_as_percent_of_the_main_value": 37}, "the_compound's_usual_phase": "rutile (P4₂/mnm)", "the_film's_energy_over_that_phase's_crystal_and_the_gases_meV_per_cation": {"r²SCAN+rVV10": 148.9, "r²SCAN": 74.2, "PBEsol": 32.5, "LDA": 86.7, "one-shot HSE06": 11.8}, "its_own_crystal's_part_of_that_meV_per_cation": {"r²SCAN+rVV10": -4.3, "r²SCAN": -42.5, "PBEsol": -63.4, "LDA": -35.8, "one-shot HSE06": -90.5}, "coverage": "2.78 × (NH3 taken up) per nm²", "energy_of_the_change_from_the_bare_film_eV": {"for": "each (NH3 taken up)", "r²SCAN+rVV10": -0.95, "r²SCAN": -0.825, "PBEsol": -0.788, "LDA": -1.055, "one-shot HSE06": -0.726, "methods_agree_on_the_sign": "yes"}}, "r²SCAN+rVV10_stress": {"about": "The film's stress beyond its crystal's, as the mean of its two faces. It's positive where a face would shrink, and x is along the cell's first axis.", "surface_stress_N_per_m": {"xx": 1.9, "yy": 1.01, "xy": 0.0}}, "levels_eV": {"the_top's_vacuum_over_the_bottom's": {"r²SCAN+rVV10": 0.0, "r²SCAN": 0.0, "PBEsol": 0.0, "LDA": 0.0}, "about_the_edges": "Against the vacuum beside each face. The film's own edges are its last filled and first empty levels, wherever in the film they lie. The crystal's edges are those of the bulk, placed by the mean potential at the middle layers' cations, so they leave out surface states and confinement.", "the_film's_own_edges": {"r²SCAN+rVV10": {"top": {"ionisation_energy": 4.92, "electron_affinity": 2.28}, "bottom": {"ionisation_energy": 4.92, "electron_affinity": 2.28}, "gap": 2.64}, "one-shot HSE06": {"top": {"ionisation_energy": 5.61, "electron_affinity": 1.46}, "bottom": {"ionisation_energy": 5.62, "electron_affinity": 1.46}, "gap": 4.16}}, "the_crystal's_edges": {"r²SCAN+rVV10": {"top": {"ionisation_energy": 4.91, "electron_affinity": 2.37}, "bottom": {"ionisation_energy": 4.92, "electron_affinity": 2.37}, "gap": 2.55}, "one-shot HSE06": {"top": {"ionisation_energy": 5.61, "electron_affinity": 1.55}, "bottom": {"ionisation_energy": 5.61, "electron_affinity": 1.56}, "gap": 4.06}}, "change_in_the_crystal's_ionisation_energy_from_the_bare_film_as_the_faces'_mean": {"r²SCAN+rVV10": -2.49, "one-shot HSE06": -2.49, "methods_agree_on_the_sign": "yes"}}, "r²SCAN+rVV10_structure": {"about": "Coordinations are Hoppe's effective ones, with their weighted bond lengths. An anion's charge is Bader's, with its hydrogens'. A face's anions are those down to 1.2 Å under its outer layer of cations.", "space_group_within_0.05_A": "P2_12_12", "its_cut_leaves_two_like_faces": true, "the_crystal": {"coordination": 6.0, "bond_A": 1.945, "bader_charge_e": 2.36, "anions": ["8 O on 3 cations at 1.95 Å, -1.18 e"]}, "layers_of_cations_from_the_top": {"coordination": [4.8, 5.7, 5.9, 5.9, 5.9, 5.9, 5.7, 4.8], "bond_A": [1.904, 1.951, 1.938, 1.947, 1.947, 1.938, 1.951, 1.904], "bader_charge_e": [2.29, 2.34, 2.36, 2.36, 2.36, 2.36, 2.34, 2.29]}, "spacings_between_them_A": [1.657, 2.081, 1.749, 2.016, 1.749, 2.081, 1.657], "their_changes_from_the_crystal's_percent": [-12.2, 10.2, -7.3, 6.8, -7.3, 10.3, -12.2], "each_face's_anions_and_any_foreign_ones_inside": {"top": ["2 NH3 on 1 cation at 2.29 Å, +0.08 e", "4 O on 2 cations at 1.84 Å, -1.06 e", "4 O on 3 cations at 2.00 Å, -1.25 e"], "bottom": ["2 NH3 on 1 cation at 2.29 Å, +0.08 e", "4 O on 2 cations at 1.84 Å, -1.06 e", "4 O on 3 cations at 2.00 Å, -1.25 e"]}, "cell_A": [[7.549, 0.0, 0.0], [0.0, 9.53, 0.0], [0.0, 0.0, 33.0]], "fractional_positions": {"H": "0.2764 0.5329 0.7872; 0.9723 0.7147 0.7869; 0.1055 0.8460 0.7742; 0.1424 0.4025 0.7741; 0.8905 0.8640 0.7696; 0.3572 0.3840 0.7694; 0.3919 0.8832 0.2306; 0.8578 0.3638 0.2302; 0.6425 0.3472 0.2257; 0.6060 0.9053 0.2253; 0.7742 0.2151 0.2129; 0.4679 0.0337 0.2128", "N": "0.2562 0.4537 0.7672; 0.9919 0.7947 0.7672; 0.7557 0.2951 0.2326; 0.4912 0.9545 0.2326", "O": "0.9970 0.5390 0.7064; 0.2511 0.7105 0.7064; 0.5014 0.5376 0.7062; 0.7468 0.7120 0.7061; 0.4983 0.9416 0.7005; 0.7498 0.3079 0.7004; 0.0004 0.9484 0.7004; 0.2477 0.3012 0.7004; 0.7488 0.0429 0.6448; 0.4994 0.2069 0.6447; 0.2495 0.0422 0.6444; 0.9987 0.2076 0.6444; 0.2500 0.4680 0.6434; 0.9984 0.7820 0.6434; 0.7485 0.4688 0.6417; 0.4997 0.7811 0.6417; 0.9985 0.9545 0.5868; 0.2497 0.2958 0.5868; 0.4997 0.9548 0.5864; 0.7484 0.2955 0.5864; 0.9992 0.5413 0.5849; 0.2492 0.7090 0.5849; 0.4992 0.5416 0.5842; 0.7492 0.7088 0.5842; 0.2489 0.0425 0.5297; 0.9993 0.2081 0.5296; 0.7493 0.0425 0.5295; 0.4989 0.2082 0.5294; 0.2483 0.4593 0.5282; 0.0000 0.7914 0.5282; 0.7501 0.4585 0.5274; 0.4983 0.7922 0.5274; 0.9982 0.9586 0.4725; 0.2500 0.2923 0.4724; 0.4999 0.9594 0.4717; 0.7484 0.2915 0.4716; 0.2494 0.7083 0.4704; 0.9990 0.5427 0.4704; 0.7490 0.7083 0.4702; 0.4994 0.5426 0.4702; 0.2491 0.0418 0.4156; 0.9991 0.2090 0.4156; 0.7491 0.0416 0.4149; 0.4991 0.2093 0.4149; 0.9998 0.7958 0.4134; 0.2484 0.4550 0.4134; 0.4986 0.7960 0.4130; 0.7497 0.4548 0.4130; 0.9995 0.9692 0.3582; 0.2486 0.2814 0.3581; 0.4982 0.9683 0.3564; 0.7498 0.2823 0.3564; 0.7495 0.7079 0.3555; 0.4987 0.5425 0.3554; 0.2488 0.7073 0.3551; 0.9994 0.5432 0.3550; 0.5004 0.8016 0.2994; 0.7477 0.4488 0.2994; 0.9983 0.8083 0.2994; 0.2498 0.4421 0.2993; 0.2467 0.0380 0.2937; 0.0012 0.2124 0.2937; 0.4969 0.2109 0.2934; 0.7510 0.0394 0.2934", "Ti": "0.2486 0.4943 0.6987; 0.9997 0.7553 0.6987; 0.7493 0.4972 0.6947; 0.4989 0.7523 0.6947; 0.9996 0.9986 0.6468; 0.2486 0.2512 0.6467; 0.4985 0.9999 0.6463; 0.7496 0.2499 0.6462; 0.2492 0.5010 0.5846; 0.9992 0.7493 0.5845; 0.7492 0.5007 0.5824; 0.4992 0.7496 0.5824; 0.9997 0.9991 0.5310; 0.2486 0.2516 0.5309; 0.4985 0.0014 0.5300; 0.7497 0.2494 0.5299; 0.2497 0.5015 0.4699; 0.9986 0.7495 0.4699; 0.4998 0.7518 0.4689; 0.7486 0.4992 0.4689; 0.9991 0.0010 0.4174; 0.2491 0.2499 0.4174; 0.7492 0.2496 0.4153; 0.4990 0.0013 0.4153; 0.9985 0.7502 0.3536; 0.2496 0.5003 0.3535; 0.4996 0.7515 0.3531; 0.7486 0.4989 0.3530; 0.9988 0.9976 0.3051; 0.2492 0.2527 0.3051; 0.4996 0.9946 0.3011; 0.7484 0.2557 0.3011"}}, "run_times": ["a crystal's r²SCAN+rVV10 relaxation in VASP, with steps from PET-MAD, 2 runs (6 atoms): 218 to 370 s each on 8 vCPUs (AMD EPYC, Intel Xeon).", "a search of the faces with the learned potential PET-MAD, 5 runs (48 to 112 atoms): 170 to 1,060 s each on 16 vCPUs (AMD EPYC, Intel Xeon).", "a film's r²SCAN+rVV10 relaxation in VASP, with steps from PET-MAD (48 atoms): 878 s on 16 vCPUs (AMD EPYC).", "a film's r²SCAN+rVV10 relaxation in VASP, with steps from PET-MAD, 7 runs (112 atoms): 892 to 2,367 s each on 32 vCPUs (AMD EPYC, Intel Xeon).", "relaxations with the learned potential PET-MAD (112 atoms): 39 s on 8 vCPUs (Intel Xeon).", "a film's single points in VASP, in r²SCAN+rVV10, r²SCAN, PBEsol and the LDA, with Bader's charges by critic2 (112 atoms): 4,362 s on 32 vCPUs (AMD EPYC).", "a film's one-shot HSE06 single point in VASP, after one in r²SCAN+rVV10 (112 atoms): 5,568 s on 32 vCPUs (Intel Xeon).", "a crystal's single points in VASP, in r²SCAN+rVV10, r²SCAN, PBEsol and the LDA, with Bader's charges by critic2, 4 runs (6 to 12 atoms): 139 to 361 s each on 8 vCPUs (AMD EPYC).", "a crystal's one-shot HSE06 single point in VASP, after one in r²SCAN+rVV10 (12 atoms): 344 s on 16 vCPUs (AMD EPYC).", "a crystal's one-shot HSE06 single point in VASP, after one in r²SCAN+rVV10, 3 runs (6 atoms): 133 to 351 s each on 8 vCPUs (AMD EPYC).", "a film's single points in VASP, in r²SCAN+rVV10, r²SCAN, PBEsol and the LDA, with Bader's charges by critic2 (48 atoms): 1,056 s on 16 vCPUs (AMD EPYC).", "a film's one-shot HSE06 single point in VASP, after one in r²SCAN+rVV10 (48 atoms): 1,343 s on 16 vCPUs (Intel Xeon).", "a molecule's r²SCAN+rVV10 relaxation in VASP, and its single points in the other functionals (4 atoms): 344 s on 16 vCPUs (Intel Xeon)."]}